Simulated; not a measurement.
{"title": "HCl replacing OCH₃ on (*N)₂(*NH)Si(OCH₃), on β-Si₃N₄(0001) with 6.0 NH₂ and 6.0 NH per nm²", "sort": "exchange of an end group", "process": "chemical etching, by neutral molecules or atoms in a vacuum, with no ions, light or solvent", "equation": "(*N)₂(*NH)Si(OCH₃) + HCl(g) → (*N)₂(*NH)SiCl + CH₃OH(g)", "notation": "A star marks an atom that is bound to the rest of the solid, a dot a dangling bond, and (g) one molecule or atom in the gas.", "surface": "β-Si₃N₄(0001) with 6.0 NH₂ and 6.0 NH per nm². On the reacting Si atom, OCH₃ took the place of NH₂.", "molecules": ["HCl, hydrogen chloride"], "series": [{"series": "A molecule breaks one of a surface atom's bonds (the proton's relay: none; the surface: β-Si₃N₄(0001) with 6.0 NH₂ and 6.0 NH per nm²; the site: 1; the bond: to OCH₃; the atom's end groups: (OCH₃); the atom's bonds to the solid: 3)", "what_changes": "the etchant", "here": "HCl"}, {"series": "A molecule breaks one of a surface atom's bonds (the etchant: HCl; the proton's relay: none; the surface: β-Si₃N₄(0001) with 6.0 NH₂ and 6.0 NH per nm²; the site: 1; the atom's bonds to the solid: 3; the kind of bond: an end group's)", "what_changes": "the atom's end groups", "here": "(OCH₃), bond to OCH₃"}, {"series": "A molecule breaks one of a surface atom's bonds (the etchant: HCl; the proton's relay: none; the atom's end groups: (OCH₃); the atom's bonds to the solid: 3; the kind of bond: an end group's)", "what_changes": "the surface and its site", "here": "β-Si₃N₄(0001) with 6.0 NH₂ and 6.0 NH per nm²; site 1; (*N)₂(*NH)Si(OCH₃); bond to OCH₃"}], "method": {"slab": "The slab was cut from the bulk crystal, with five atomic planes. Its lowest layers are held at the bulk's places, and their cut bonds are capped with H. Its top was annealed with the learned potential PET-MAD-S 1.6, and r²SCAN+rVV10 then chose among several forms. For this record DFT relaxed all but the 60 held atoms of the slab's 161 (Si₄₅CH₄₆N₆₈O), in a periodic cell of 13.16 by 13.16 Å at 120° (1.50 nm²) that is 25 Å high. The cell's sides and the held atoms' places were set beforehand, with our DFT code, another plane-wave PAW code.", "dft": "Plane-wave PAW DFT in VASP 6.6.1, with a cutoff of 500 eV, the Γ point alone, Gaussian smearing of 0.01 eV and a dipole correction. Each gas is one molecule in a box, at the same cutoff. The PAW datasets are VASP's C_GW_new, Cl_h, H_GW, N_GW_new, O_GW_new and Si, whose projectors are applied in real space on slabs. Structures were converged on r²SCAN+rVV10's own forces, to 0.03 eV/Å unless a doubt says otherwise, by our optimiser, in which a learned potential only chooses the next point. Each energy is then a single point from a fresh start, with its total moment held at a whole number. Where a closed shell on a slab had orbitals that polarise easily, or a narrow gap, a start with opposed moments was tried too, and a triplet if that won, if the gap was narrow or, in r²SCAN+rVV10, if one atom had filled and empty levels close together. A molecule with a small gap was tried at other total moments. Other methods began from r²SCAN+rVV10's moments, and on a slab kept an open shell's total. The lowest state is given, and that search can miss a lower one. The values in HSE06-D3(BJ), rev-vdW-DF2 and RPBE are such single points on r²SCAN+rVV10's structures, and not those methods' own minima or saddles. RPBE has no dispersion term, so can put a state that dispersion binds, as it does a large adsorbed molecule, far too high. Short launches in RPBE start each run, seed its spins, and print the charges of r²SCAN+rVV10's orbitals, which they then hold still. Their energies and forces, of which VASP can warn, aren't used. HSE06's exact exchange is on VASP's coarser grid (PRECFOCK = Fast), which by an estimate puts about 1% of such cases off by 0.02 to 0.05 eV, or over 10% of a small value.", "search": "Paths were searched with the potential PET-MAD (PET-MAD-S 1.6, learned from r²SCAN without spin), with D3(BJ) added. From 1 choice of reacting atoms it relaxed 159 poses with the bonds half made, tried to climb from 9 of them to saddles, and drove the bonds from 16 other starts, and found 25 paths, repeats included. 3 of the lowest paths were then tried in DFT. The record gives one that runs downhill from the gas if there is one, and otherwise the lowest, preferring those without side reactions. Each saddle has a negative curvature in DFT, and was followed down on both sides. A lower path, or another reaction altogether, may exist. Any barrier between the gas and the path's start wasn't searched for in DFT. Beside those counts, a second search from 25 new starts, with another learned potential, offered DFT two further paths. The path that is given came from it. The lowest product was also sought by a second search, from new starts. Adsorbed forms were then sought again, by 114 relaxations on PET-MAD, this time also keeping those in which a proton passes to a base. Some began on the nearby NH₂ groups, which was only tried for hydrogen halides. DFT relaxed 3 of the new forms, which gave the adsorbed complex.", "clusters": "A value “on a cluster” is the slab's in HSE06-D3(BJ), plus the named method's less HSE06-D3(BJ)'s on CH15ClN4OSi2, which is cut from each structure around the reacting atoms, with H on its 8 cut bonds. A gas is its own cluster. Those runs are PySCF's, all-electron and scalar-relativistic (X2C), with density fitting and no counterpoise correction. The functionals are in x2c-TZVPPall with added diffuse functions, and the VV10 and rVV10 terms are evaluated on densities that were converged without them. CCSD(T) is on restricted Hartree–Fock orbitals in x2c-TZVPPall, with a frozen core, and without the empty natural orbitals that MP2 and HSE06 hardly fill. MP2 adds those orbitals and the step to x2c-QZVPPall with diffuse functions, without extrapolating. Whatever the cluster leaves out, such as most of a molecule's binding by dispersion, stays the hybrid's. As a test of the cut, the change from r²SCAN+rVV10 to HSE06-D3(BJ) in the barrier differs by 0.06 eV between cluster and slab, or 3% of that value. In six steps of deposition, ωB97M-V's values on a cluster lay a mean 0.07 eV (6%) from its values on the whole slab in our DFT code, mostly binding more, and 0.19 eV (25%) for one adsorption.", "zero_point_terms": "They are harmonic, from the vibrations of 12 atoms at and around the reacting bonds, with all the others held. DFT's are from central differences of 0.03 Å, which soften the turning of an X–H, so that a free H₂'s or HF's reads up to about 200i cm⁻¹. "}, "known_errors": ["Where 17 saddles from the same search were set against experiments, mostly for small molecules on silicon and metals, r²SCAN+rVV10's energy from the gas was off by 0.38 eV on average (70% of their mean size), and too low in 16. Against seven measured activation energies of eliminations from silanes, halodisilanes and germanes in the gas, r²SCAN+rVV10 with zero-point terms was off by 0.18 eV on average (8%), and missed our mark on the changes between like reactions (0.28 eV off, or about 100% of their mean size). On those molecules ωB97M-V (7%) and CCSD(T) (5%) met our marks. The highest step of one atom's removal didn't predict the measured activation energies of eight whole etches of Si and SiO₂, and missed our mark. Three of those, all by halogens or their atoms, had a stage for which no path to a stable product was found, and the other five were off by 0.8 eV on average (about 80%). These checks, and any counts of repeated searches, are from calculations in our DFT code, another code. The quickest 26 of 28 steps that were searched afresh in both codes had the same sort of outcome, though in one a search found only a part of the path. Their r²SCAN+rVV10 barriers and other energies differed by a mean 0.018 eV (under 2%), and by at most 0.05 eV but for two reaction energies (0.13 and 0.28 eV), whose searches probably found different products. The other 2 weren't compared.", "In a random 44 steps with a whole barrier, a harder search from another seed moved that by a mean 0.04 eV (3%), and lowered no highest saddle by over 0.05 eV, but in two it found only a barrier 0.3 or 0.5 eV (5 or 48%) higher. Of eight with a partial or stray path, it lowered one by 1.05 eV (75% of those barriers' mean). Of 11 with no barrier, it gave a saddle in one. ", "Energies are electronic ones, extrapolated to no smearing, with no zero-point, thermal or entropy terms and no spin–orbit coupling. They hold for this slab and coverage, and the slab's size wasn't varied for this case.", "A lower adsorbed form may still lie nearby. "], "doubts": ["The crystal's own narrow channels run straight through the slab, to its held back.", "Some of these results are doubtful; see the notes after them."], "reacting_bonds": {"mechanism_searched": "The reacting Si atom gains Cl, and the O atom from which it parts gains H.", "site_and_mechanism": "directly", "bonds_to_form": ["Si85–Cl162", "O157–H163"], "bonds_to_break": ["Cl162–H163", "Si85–O157"]}, "outcome": "One saddle was found on the path.", "values": [{"quantity": "barrier", "definition": "The energy of the saddle less that of the adsorbed complex. The path itself starts 0.71 eV above the latter, and no barrier between those two was calculated.", "eV": {"r²SCAN+rVV10": 2.34, "CCSD(T) on a cluster": 2.55, "HSE06-D3(BJ)": 2.41, "rev-vdW-DF2": 2.15, "RPBE": 1.94, "ωB97M-V on a cluster": 2.4}, "agreement": "The slab's 3 methods with dispersion span 0.26 eV, or 11% of r²SCAN+rVV10's value.", "zero_point_term_to_add_eV": {"r²SCAN+rVV10": -0.04}}, {"quantity": "saddle's energy from the gas", "definition": "The energy of the saddle less that of the reactants apart. It's negative where the saddle lies below the gas's level.", "eV": {"r²SCAN+rVV10": 1.25, "CCSD(T) on a cluster": 1.61, "HSE06-D3(BJ)": 1.3, "rev-vdW-DF2": 1.14, "RPBE": 1.37, "ωB97M-V on a cluster": 1.41}, "agreement": "The slab's 3 methods with dispersion agree on the sign, and span 0.16 eV, or 13% of r²SCAN+rVV10's value. RPBE, without dispersion, has the same sign as r²SCAN+rVV10.", "zero_point_term_to_add_eV": {"r²SCAN+rVV10": 0.09}}, {"quantity": "reverse barrier", "definition": "The energy of the saddle less that of the path's end.", "eV": {"r²SCAN+rVV10": 1.56, "CCSD(T) on a cluster": 1.84, "HSE06-D3(BJ)": 1.67, "rev-vdW-DF2": 1.44, "RPBE": 1.57, "ωB97M-V on a cluster": 1.69}, "agreement": "The slab's 3 methods with dispersion span 0.23 eV, or 15% of r²SCAN+rVV10's value.", "zero_point_term_to_add_eV": {"r²SCAN+rVV10": -0.03}}, {"quantity": "adsorption energy", "definition": "The energy of the adsorbed complex less that of the reactants apart. It's negative where the gas binds, and includes a proton's move to a base. Only places near the reacting sites were searched.", "eV": {"r²SCAN+rVV10": -1.09, "CCSD(T) on a cluster": -0.94, "HSE06-D3(BJ)": -1.1, "rev-vdW-DF2": -1.01, "RPBE": -0.57, "ωB97M-V on a cluster": -0.99}, "agreement": "The slab's 3 methods with dispersion agree on the sign, and span 0.09 eV, or 8% of r²SCAN+rVV10's value. RPBE, without dispersion, has the same sign as r²SCAN+rVV10.", "zero_point_term_to_add_eV": {"r²SCAN+rVV10": 0.13}}, {"quantity": "reaction energy", "definition": "The energy of the products apart less that of the reactants apart. It's negative where the step releases energy. The surface after was relaxed from this path's end, and may not be in its lowest form.", "eV": {"r²SCAN+rVV10": 0.09, "CCSD(T) on a cluster": 0.11, "HSE06-D3(BJ)": -0.01, "rev-vdW-DF2": 0.05, "RPBE": -0.2, "ωB97M-V on a cluster": 0.06}, "agreement": "The slab's 3 methods with dispersion lie on both sides of zero, and span 0.10 eV. RPBE, without dispersion, has the opposite sign to r²SCAN+rVV10.", "zero_point_term_to_add_eV": {"r²SCAN+rVV10": 0.08}}, {"quantity": "reaction energy before anything leaves", "definition": "The energy of the path's end less that of the reactants apart.", "eV": {"r²SCAN+rVV10": -0.31, "CCSD(T) on a cluster": -0.23, "HSE06-D3(BJ)": -0.37, "rev-vdW-DF2": -0.31, "RPBE": -0.2, "ωB97M-V on a cluster": -0.28}, "agreement": "The slab's 3 methods with dispersion agree on the sign, and span 0.06 eV, or 19% of r²SCAN+rVV10's value. RPBE, without dispersion, has the same sign as r²SCAN+rVV10.", "zero_point_term_to_add_eV": {"r²SCAN+rVV10": 0.12}}, {"quantity": "desorption energy of what leaves", "definition": "The energy of the products apart less that of the path's end. It includes the surface's relaxation afterwards, and no barrier to it was searched for.", "eV": {"r²SCAN+rVV10": 0.4, "CCSD(T) on a cluster": 0.34, "HSE06-D3(BJ)": 0.36, "rev-vdW-DF2": 0.36, "RPBE": 0.0, "ωB97M-V on a cluster": 0.35}, "agreement": "The slab's 3 methods with dispersion agree on the sign, and span 0.04 eV, or 10% of r²SCAN+rVV10's value.", "zero_point_term_to_add_eV": {"r²SCAN+rVV10": -0.03}}], "rate_constants": {"about": "log₁₀ of rates in s⁻¹ over one saddle at one site, by harmonic transition-state theory. Each takes its method's energies, and r²SCAN+rVV10's quantum vibrations of the atoms that the zero-point terms cover, with those under 50 cm⁻¹ raised to that. The spread is that of the methods with dispersion. It isn't the whole error, since tunnelling, other paths, anharmonic motion and the other atoms' entropy are left out. None is given where a barrier is too low for the theory, or from a molecule that the method binds by under 3kT. They haven't been checked against measurements, and aren't rates of growth or etching.", "tables": [{"of": "From the gas over the saddle. It's for a free site and an ideal gas at 1 Torr, and holds while adsorbed molecules mostly desorb again. None is given where they would mostly fill the site.", "rates": [{"celsius": 250, "log10_per_second": {"r²SCAN+rVV10": -9.6, "CCSD(T) on a cluster": -13.0, "HSE06-D3(BJ)": -10.1, "rev-vdW-DF2": -8.5, "RPBE": -10.7, "ωB97M-V on a cluster": -11.1}, "spread_in_decades": 4.5}, {"celsius": 600, "log10_per_second": {"r²SCAN+rVV10": -4.3, "CCSD(T) on a cluster": -6.3, "HSE06-D3(BJ)": -4.6, "rev-vdW-DF2": -3.6, "RPBE": -5.0, "ωB97M-V on a cluster": -5.2}, "spread_in_decades": 2.7}]}, {"of": "From the adsorbed complex over the saddle. The molecule can desorb instead, so this doesn't rank gases by how readily they react. ", "rates": [{"celsius": 25, "log10_per_second": {"r²SCAN+rVV10": -25.8, "CCSD(T) on a cluster": -29.4, "HSE06-D3(BJ)": -27.0, "rev-vdW-DF2": -22.6, "RPBE": -19.1, "ωB97M-V on a cluster": -26.9}, "spread_in_decades": 6.8}, {"celsius": 250, "log10_per_second": {"r²SCAN+rVV10": -8.9, "CCSD(T) on a cluster": -10.9, "HSE06-D3(BJ)": -9.5, "rev-vdW-DF2": -7.0, "RPBE": -5.0, "ωB97M-V on a cluster": -9.5}, "spread_in_decades": 3.9}, {"celsius": 600, "log10_per_second": {"r²SCAN+rVV10": 0.2, "CCSD(T) on a cluster": -1.0, "HSE06-D3(BJ)": -0.2, "rev-vdW-DF2": 1.3, "RPBE": 2.5, "ωB97M-V on a cluster": -0.1}, "spread_in_decades": 2.3}]}, {"of": "Backwards from the path's end over the saddle. The molecule can desorb instead, so this doesn't rank gases by how readily they react.", "rates": [{"celsius": 25, "log10_per_second": {"r²SCAN+rVV10": -13.8, "CCSD(T) on a cluster": -18.6, "HSE06-D3(BJ)": -15.8, "rev-vdW-DF2": -11.9, "RPBE": null, "ωB97M-V on a cluster": -16.1}, "spread_in_decades": 6.7}, {"celsius": 250, "log10_per_second": {"r²SCAN+rVV10": -2.7, "CCSD(T) on a cluster": -5.4, "HSE06-D3(BJ)": -3.8, "rev-vdW-DF2": -1.6, "RPBE": null, "ωB97M-V on a cluster": -4.0}, "spread_in_decades": 3.8}, {"celsius": 600, "log10_per_second": {"r²SCAN+rVV10": 3.2, "CCSD(T) on a cluster": 1.6, "HSE06-D3(BJ)": 2.6, "rev-vdW-DF2": 3.9, "RPBE": null, "ωB97M-V on a cluster": 2.4}, "spread_in_decades": 2.3}]}]}, "notes": ["In the adsorbed complex a proton is already shared or has passed to a base, and no other bond has changed. That is the lowest state found before the highest saddle.", "A separate search over sites and conformers found no product of this equation alone that lies more than 0.05 eV below this path's.", "The first search's path had its top at +1.25 eV from the reactants apart in r²SCAN+rVV10, and a saddle at which none of the step's bonds was clearly changing. So the search was repeated from another seed. That gave a path whose saddles and end reach +1.25 eV, and whose reaction energy, with any further reactions, is +0.09 eV. It was less sound or not clearly better, so this record gives the first. The first's reaction energy is +0.09 eV."], "states": {"about": "All of these are r²SCAN+rVV10's, unless a key names another method. An atom's number is its place in the cell, and a bonded neighbour is any atom within about 1.3 times the sum of the covalent radii, which at a saddle can be a mere contact. Energies count from the surface before the step, with any arriving gas far away. An imaginary wavenumber is from DFT's curvature along a direction that the optimiser's model gave, so its size is roughly a lower limit. Stiff vibrations are the harmonic ones above 1300 cm⁻¹, of the atoms around the reacting bonds alone. A slab's gap and edges are those of the whole thin slab at its k-points, surface states and underside included, so they aren't the material's own. Where a molecule has no bound empty level, its LUMO is a state of its box. The dipole is the whole cell's, and is positive where its positive end is on top. Bader's charges are from VASP's smooth valence density, in basins that critic2 found, and in tests lay up to 0.23 e from those of our DFT code (about 6% of Si's, and 10% of H's). ", "in_order": [{"state": "the surface before the step", "is": "a minimum", "lengths_Å": {"Si85–O157": 1.65}, "stiff_vibrations_per_cm": [1465, 1478, 1485, 2967, 3043, 3086, 3360], "bonded_neighbours_Å": {"Si85": "O157 1.65, N99 1.71, N94 1.72, N79 1.73", "O157": "C158 1.41, Si85 1.65"}, "bader_charges_e": {"Si85": 3.13, "O157": -1.41}, "gap_eV": {"r²SCAN+rVV10": 3.76, "HSE06-D3(BJ)": 4.23}, "band_edges_from_the_vacuum_eV": {"r²SCAN+rVV10": {"highest_filled": -4.3, "lowest_empty": -0.53}, "HSE06-D3(BJ)": {"highest_filled": -4.88, "lowest_empty": -0.65}}, "dipole_e_Å": 0.71, "angles_deg": {"Si85–O157–C158": 125}}, {"state": "the arriving gas", "is": "a molecule of HCl", "lengths_Å": {"Cl162–H163": 1.28}, "stiff_vibrations_per_cm": [2979], "bonded_neighbours_Å": {"Cl162": "H163 1.28", "H163": "Cl162 1.28"}, "bader_charges_e": {"Cl162": -0.3, "H163": 0.3}, "homo_lumo_gap_eV": {"r²SCAN+rVV10": 7.79, "HSE06-D3(BJ)": 8.3}}, {"state": "the adsorbed complex", "is": "a minimum off the path, the lowest that was found before the step's heavy atoms react, which may lie at another site", "energy_eV": -1.09, "lengths_Å": {"Cl162–H163": 1.86, "H163–N149": 1.08, "H163–H155": 1.65}, "stiff_vibrations_per_cm": [1463, 1472, 1481, 2358, 2967, 3024, 3111, 3354], "bonded_neighbours_Å": {"N149": "H152 1.02, H155 1.03, H163 1.08, Si92 1.82", "H155": "N149 1.03", "Cl162": "none", "H163": "N149 1.08"}, "bader_charges_e": {"N149": -1.56, "H155": 0.52, "Cl162": -0.78, "H163": 0.53, "sum over the atoms from the gas": -0.24}, "gap_eV": {"r²SCAN+rVV10": 4.11, "HSE06-D3(BJ)": 4.65}, "dipole_e_Å": 0.06, "other_bonds_since_the_reactants": "N149–H163 formed"}, {"state": "the path's start", "is": "a minimum", "energy_eV": -0.38, "lengths_Å": {"Si85–Cl162": 3.91, "O157–H163": 1.54, "Cl162–H163": 1.36, "Si85–O157": 1.68}}, {"state": "the saddle", "is": "a saddle", "energy_eV": 1.25, "lengths_Å": {"Si85–Cl162": 3.24, "O157–H163": 1.0, "Cl162–H163": 1.92, "Si85–O157": 3.07}, "angles_deg": {"H163–Cl162–Si85": 61, "O157–Si85–Cl162": 55, "Cl162–H163–O157": 167, "Si85–O157–H163": 68}, "bonded_neighbours_Å": {"Si85": "N99 1.65, N94 1.66, N79 1.68", "O157": "H163 1.00, C158 1.42", "Cl162": "none", "H163": "O157 1.00"}, "bader_charges_e": {"Si85": 2.93, "O157": -1.25, "Cl162": -0.77, "H163": 0.65}, "gap_eV": {"r²SCAN+rVV10": 2.8, "HSE06-D3(BJ)": 3.71}, "dipole_e_Å": -0.13}, {"state": "the path's end", "is": "a minimum", "energy_eV": -0.31, "lengths_Å": {"Si85–Cl162": 2.12, "O157–H163": 0.97, "Cl162–H163": 2.25, "Si85–O157": 4.49}, "bonded_neighbours_Å": {"Si85": "N99 1.69, N94 1.71, N79 1.72, Cl162 2.12", "O157": "H163 0.97, C158 1.42", "Cl162": "Si85 2.12", "H163": "O157 0.97"}, "bader_charges_e": {"Si85": 3.05, "O157": -1.2, "Cl162": -0.78, "H163": 0.62}, "gap_eV": {"r²SCAN+rVV10": 3.9, "HSE06-D3(BJ)": 4.35}, "dipole_e_Å": 0.53}, {"state": "the surface after the step", "is": "a minimum", "lengths_Å": {"Si85–Cl162": 2.1}, "stiff_vibrations_per_cm": [3386], "bonded_neighbours_Å": {"Si85": "N99 1.69, N94 1.71, N79 1.72, Cl162 2.10", "Cl162": "Si85 2.10"}, "bader_charges_e": {"Si85": 3.05, "Cl162": -0.79}, "gap_eV": {"r²SCAN+rVV10": 3.91, "HSE06-D3(BJ)": 4.36}, "band_edges_from_the_vacuum_eV": {"r²SCAN+rVV10": {"highest_filled": -4.51, "lowest_empty": -0.6}, "HSE06-D3(BJ)": {"highest_filled": -5.13, "lowest_empty": -0.77}}, "dipole_e_Å": 0.53}, {"state": "the leaving gas", "is": "a molecule of CH₄O", "lengths_Å": {"O157–H163": 0.96}, "stiff_vibrations_per_cm": [1366, 1466, 1488, 1499, 2982, 3037, 3111, 3798], "bonded_neighbours_Å": {"O157": "H163 0.96, C158 1.42", "H163": "O157 0.96"}, "bader_charges_e": {"O157": -1.16, "H163": 0.6}, "homo_lumo_gap_eV": {"r²SCAN+rVV10": 6.38, "HSE06-D3(BJ)": 7.05}}]}, "structures": {"about": "Positions in Å of the reacting groups and the atoms that hold them, with the vacuum along +z. The minima and saddles are r²SCAN+rVV10's. The slab is periodic in its plane, so two bonded atoms may be printed a cell apart.", "the path's start": "N79 1.96 1.38 11.56; Si85 1.53 2.22 13.00; N94 2.20 3.79 13.18; N99 -0.16 2.42 12.95; O157 1.77 1.38 14.43; C158 2.95 1.10 15.17; H159 3.65 0.49 14.59; H160 3.44 2.02 15.49; H161 2.65 0.54 16.06; Cl162 0.21 2.31 16.68; H163 0.85 1.88 15.56", "the saddle": "N79 1.99 1.40 11.53; Si85 1.48 2.35 12.82; N94 2.20 3.80 13.19; N99 -0.17 2.37 12.91; O157 3.25 1.38 15.13; C158 3.49 0.25 15.96; H159 4.36 -0.27 15.57; H160 3.68 0.56 16.99; H161 2.63 -0.43 15.95; Cl162 0.58 2.19 15.93; H163 2.40 1.78 15.46", "the path's end": "N79 1.96 1.38 11.56; Si85 1.52 2.26 12.97; N94 2.20 3.81 13.16; N99 -0.16 2.42 12.94; O157 4.46 2.52 16.35; C158 4.67 1.45 17.27; H159 4.81 0.49 16.74; H160 5.57 1.68 17.83; H161 3.83 1.34 17.97; Cl162 1.94 1.28 14.81; H163 3.64 2.31 15.87"}, "notes_on_the_results": {"doubts": ["The path's start lies 0.71 eV above the adsorbed complex. No path up to it was converged, so a higher saddle may lie there.", "At the saddle none of the step's own bonds is clearly forming or breaking: each is either well beyond a bond's length or little changed by the unstable mode, in which Cl162 moves most. So it's either a very loose saddle or that of another motion on the way, such as a group's turning. Values that rest on it are this path's, and a better path may lie lower."]}, "run_times": ["relaxations with the learned potential PET-MAD and D3(BJ) (161 atoms): 181 s on 8 vCPUs (AMD EPYC).", "search for the step's paths with the learned potential PET-MAD and D3(BJ), 2 runs (163 atoms): 5,505 to 6,414 s each on 16 vCPUs (Intel Xeon).", "starts for a second search with the learned potential PET-MAD and D3(BJ), 2 runs (163 atoms): 553 to 670 s each on 8 vCPUs (AMD EPYC).", "searches for saddles and their ends with a learned potential, and not DFT, 2 runs (163 atoms): 51 to 68 s each on one shared H100.", "single points on a second search's paths with the learned potential PET-MAD and D3(BJ), 2 runs (163 atoms): 71 to 205 s each on 4 vCPUs (Intel Xeon).", "search for the lowest product with the learned potential PET-MAD and D3(BJ) (163 atoms): 386 s on 16 vCPUs (AMD EPYC).", "first guesses at the step's saddles with the learned potential PET-MAD and D3(BJ) (163 atoms): 606 s on 16 vCPUs (AMD EPYC).", "relaxations with a learned potential, and not DFT (157 atoms): 14 s on one shared H100.", "checks of the proposed structures with the learned potential PET-MAD and D3(BJ) (163 atoms): 116 s on 8 vCPUs (AMD EPYC).", "search for adsorbed complexes with the learned potential PET-MAD and D3(BJ) (163 atoms): 692 s on 16 vCPUs (Intel Xeon).", "single points of a molecule or a capped cluster in HSE06-D3(BJ), ωB97M-V, r²SCAN+rVV10, in a triple-zeta basis, in PySCF, 7 runs (2 to 24 atoms): 6 to 272 s each on 8 vCPUs (AMD EPYC, Intel Xeon).", "CCSD(T) of a molecule or a capped cluster in a triple-zeta basis, with MP2 in a quadruple-zeta one, in PySCF, 5 runs (18 to 24 atoms): 200 to 2,261 s each on 16 vCPUs (AMD EPYC, Intel Xeon).", "CCSD(T) of a molecule or a capped cluster in a triple-zeta basis, with MP2 in a quadruple-zeta one, in PySCF, 2 runs (2 to 6 atoms): 8 to 16 s each on 8 vCPUs (AMD EPYC, Intel Xeon)."]}